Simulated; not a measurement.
{"formula": "Sn2GeTe3", "space_group": "P-3m1", "property": "dielectric response", "method": {"name": "r²SCAN perturbation theory for the field, and r²SCAN+rVV10 finite displacements for the vibrations, at 0 K", "program": "dft", "known_error": "In our tests against measurements, in r²SCAN, electronic permittivities were typically 5% off (81 crystals)."}, "notes": ["The remaining notes are on the crystal's structure and ground state.", "The ground state's two gaps alone don't show whether spin–orbit coupling has inverted the bands."], "caution": "Some of these results are doubtful; see the notes after them.", "structure": {"cell": {"a": 4.376, "c": 10.744}, "sites": [["Sn", "2d", "1/3", "2/3", 0.3258], ["Ge", "1a", 0, 0, 0], ["Te", "1b", 0, 0, 0.5], ["Te", "2d", "1/3", "2/3", 0.8475]], "relaxed_in": "r²SCAN+rVV10", "starting_structure": "a calculated one from the Materials Project"}, "values": {"static_permittivity": null, "electronic_permittivity": null, "ionic_permittivity": null, "refractive_index": null, "principal_refractive_indices": null, "birefringence": null, "reflectance_below_the_gap": null, "electronic_polarisability_Å3_per_formula_unit": null, "static_permittivity_tensor": null, "electronic_permittivity_tensor": null, "born_charges_e": null, "infrared_active_frequencies_cm-1": null, "permittivity_that_each_adds": null, "other_optical_frequencies_cm-1": null, "highest_polar_longitudinal_frequency_cm-1": null}, "ground_state": {"method": "r²SCAN+rVV10", "program": "dft", "energy_above_hull_meV_per_atom": 21, "magnetic_order": "none"}, "notes_on_the_results": {"notes": ["The numbers that follow are only as calculated, and are too unsure to count as results. In r²SCAN+rVV10 the least direct gap is only 0.13 eV, under our limit of 0.3 eV, below which the response to a field may not be converged.", "Electronic permittivity ε∞, with the ions held: 69.13 in the plane of a and b and 68.19 along c, with a mean of 68.81. Well below the gap and above the vibrations, the mean gives a refractive index of 8.295, and the birefringence is 0.056, with the lower index for a field along c. The least direct gap is only 0.13 eV in r²SCAN+rVV10, whose gaps are usually too narrow, so the electronic permittivity and the figures that grow with it may be too large. In our tests r²SCAN's ε∞ was 7% above measurement in GaAs, but 29% in Cu₂O, whose band edge has d states.", "Born charges in e, as means over directions: Sn +8.23, Ge +9.37 (principal values +8.09, +10.02 and +10.02), Te1 −8.47, Te2 −8.69.", "The static permittivity is too unsure to count as a result. A vibration at Γ is imaginary, at 62i cm⁻¹, so in r²SCAN+rVV10 the crystal would distort, unless zero-point motion or heat holds it. The ions' response holds only at a minimum. Moving the atoms along the vibration at 62i cm⁻¹ would lower the space group to Cm or C2, or further, depending on how its components are combined. From the electrons and the real vibrations alone, the static permittivity would be 69.8 in the plane of a and b and 68.7 along c, with a mean of 69.4. That leaves out a polar vibration that came out imaginary or at zero, so a real crystal's value may be far higher for a field along that vibration's dipole.", "Optical vibrations at Γ, without the longitudinal shift, in cm⁻¹: 62i* (×2), 50i*, 65 (×2), 69* (×2), 90*, 91, 106 (×2), 106* (×2), 139, 149*. Those marked * are infrared-active. The lowest optical vibration's kinetic energy is 41% Te, 37% Ge and 23% Sn, and the highest one's 57% Ge, 22% Te and 21% Sn. With the field that a long polar wave brings, the highest frequency in any direction is 150 cm⁻¹, and that vibration's kinetic energy is 63% Ge, 21% Te and 16% Sn.", "By site, the lowest vibration's kinetic energy is 37% Ge, 27% Te2, 23% Sn and 14% Te1.", "Spin–orbit coupling more than halves the gap in r²SCAN+rVV10, so these values, which leave it out, may be far off.", "The remaining notes are on the crystal's structure and ground state.", "Learned potentials relaxed some other structures of this formula and put them higher, and DFT didn't calculate them, so one may still be lower.", "In r²SCAN+rVV10, a gap as narrow as this crystal's is often half the real one, or less."]}, "run_times": {"this_property": ["r²SCAN+rVV10 finite-difference Γ-point phonons with their ground state (6 atoms, 243 k-points): 37 s on 16 vCPUs (Intel Xeon).", "r²SCAN DFPT permittivity and Born charges with their ground state (6 atoms, 243 k-points, 6,561-point k-mesh for the density and further k-points of its own for the field's response): 7.3 min on 16 vCPUs (Intel Xeon).", "Together these used 2.1 vCPU-hours."]}}